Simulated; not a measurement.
{"formula": "ScCrRh4In2", "space_group": "P4/mmm", "property": "orbital make-up of the electronic states", "method": {"name": "r²SCAN, with Löwdin's projections of the states", "program": "our DFT code", "known_error": "In our tests on 61 crystals, our DFT code and VASP agreed within 0.05 eV on a centre and 1 point on a share nine times in ten, but another choice of orbitals often changes a share by 10 to 60% of itself, and typically moves a centre by 0.1 eV, or by 0.3 for an early metal's d and 0.7 for a metal's p."}, "notes": ["Our DFT code projects the states on free atoms' orbitals, made orthogonal by Löwdin's method, and our own script averages over energy, so counts and shares are approximate.", "A shell's centre is the mean energy of the middle 80% of its filled states, over all its element's atoms, and its marks are the means around their 10% and 90% points. Its count includes its share of the bonds, so a formally empty shell has one too.", "Energies are from the Fermi level, and states are counted down to −12 eV, or −17 for Sc 3d, Cr 3d, In 5s and In 5p. A shell may have gaps between its marks, so its centre is a mean and needn't be a level. Weight in a distant band can pull a mark far out, and the centre too.", "Densities of states are of both spins, and are converged to about 5%, except beside narrow peaks and in dips. Those at the Fermi level are averaged over about 0.1 eV, so beside a steep edge they take in its tail.", "The rest of the states lies in shells that aren't named, such as most elements' outer s, or in no orbital, as between the atoms. Most metals' empty p shells aren't projected on, so their neighbours' counts and shares take in part of that weight.", "The d shell of Sc is wide enough to take in part of the neighbours' states, so its weight in the filled states and at the Fermi level can be too high.", "These states are calculated without spin–orbit coupling, which would split In 5p.", "The remaining notes are on the crystal's structure and ground state.", "r²SCAN puts the magnetic metals Cr, Fe and Co too low in energy beside many of their compounds, so one that has been made can seem unstable, most of all where that element is among its competing phases.", "r²SCAN can give a metal moments that are too large, or that the real one lacks, and can choose the wrong order."], "structure": {"cell": {"a": 4.476, "c": 6.292}, "sites": [["Sc", "1a", 0, 0, 0], ["Cr", "1d", 0.5, 0.5, 0.5], ["Rh", "4i", 0, 0.5, 0.2576], ["In", "1b", 0, 0, 0.5], ["In", "1c", 0.5, 0.5, 0]], "relaxed_in": "r²SCAN", "starting_structure": "a calculated one from the Open Quantum Materials Database"}, "values": {"filled_shells": {"Sc 3d": {"electrons_per_atom": 1.8, "centre_eV": -2.64, "lower_mark_eV": -5.3, "upper_mark_eV": -0.8}, "Cr 3d": {"electrons_per_atom": 4.8, "centre_eV": -1.85, "lower_mark_eV": -4.1, "upper_mark_eV": -0.5}, "Rh 4d": {"electrons_per_atom": 8.4, "centre_eV": -2.53, "lower_mark_eV": -4.1, "upper_mark_eV": -1.2}, "In 5s": {"electrons_per_atom": 1.1, "centre_eV": -6.47, "lower_mark_eV": -8.0, "upper_mark_eV": -1.7}, "In 5p": {"electrons_per_atom": 2.2, "centre_eV": -3.46, "lower_mark_eV": -5.3, "upper_mark_eV": -0.9}}, "states_at_the_fermi_level_per_eV_per_atom": 0.49, "mean_states_per_eV_per_atom_in_ranges_from_the_fermi_level": {"−1.5 to 0 eV": 0.83, "−0.3 to 0 eV": 0.47, "0 to 0.3 eV": 0.42, "0 to 1.5 eV": 0.51}, "shares_at_the_fermi_level_percent": {"Rh 4d": 54, "Cr 3d": 35, "In 5p": 6, "Sc 3d": 3, "the rest": 2}, "states_at_the_fermi_level_per_eV_per_atom_of_its_element": {"Sc 3d": 0.12, "Cr 3d": 1.37, "Rh 4d": 0.53, "In 5s": 0.008, "In 5p": 0.12}}, "ground_state": {"method": "r²SCAN", "program": "our DFT code", "energy_above_hull_meV_per_atom": 3, "magnetic_order": "antiferromagnetic"}, "notes_on_the_results": {"notes": ["Within 1.5 eV of the Fermi level the density of states, per eV and atom and averaged over about 0.1 eV, is highest (1.47) at −1.30 eV. Within 1.5 eV of the Fermi level it is lowest (0.17) at −0.30 eV."]}, "run_times": {"this_property": ["Our DFT code, r²SCAN single point with density of states (16 atoms, 200 k-points, 1,215-point k-mesh for the density of states, spin-polarised): 73 s on 16 vCPUs (AMD EPYC)."]}}